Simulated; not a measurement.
{"formula": "CaAu2ZnGa", "space_group": "I-4m2", "property": "Mössbauer parameters", "of": {"nucleus": "197Au"}, "method": {"name": "r²SCAN", "program": "dft", "known_error": "Those of linear gold(I) were 11 to 38% too small, and those of square-planar gold(III) up to 1.9 mm/s off, most of all where the measured one is near zero."}, "notes": ["Spin–orbit coupling is left out, which can move the gradients at and beside Au. In our tests it moved some heavy elements' by next to nothing, and Bi's in Bi₂Se₃ by over half.", "The line was fitted to shifts from −1.47 to +2.45 mm/s, so one outside that range may be further off."], "structure": {"cell": {"a": 4.122, "c": 11.877}, "sites": [["Ca", "2a", 0, 0, 0], ["Au", "4e", 0, 0, 0.3849], ["Zn", "2c", 0, 0.5, 0.25], ["Ga", "2d", 0, 0.5, 0.75]], "relaxed_in": "r²SCAN", "starting_structure": "a calculated one from the Alexandria database"}, "values": {"sites": {"Au": {"isomer_shift_mm_per_s": null, "quadrupole_splitting_mm_per_s": -1.82, "Vzz_1e21_V_per_m2": -16.6, "asymmetry": 0.46, "Vzz_axis": "along c (towards a neighbouring Au)"}}}, "ground_state": {"method": "r²SCAN", "program": "dft", "energy_above_hull_meV_per_atom": 15, "magnetic_order": "none"}, "notes_on_the_results": {"notes": ["The parameters are for atoms at rest. Velocities are for the γ ray of 77.3 keV. The splitting has the sign of eQVzz, for the ground level's tabulated quadrupole moment Q of +547 mb (Stone, IAEA, INDC(NDS)-0833, 2021).", "At Au the isomer shift comes out as +4.90 mm/s.", "By Löwdin's projections in the DFT code, Au's d orbitals hold 9.67 electrons, and dxy + dx²−y² − (dxz + dyz)/2 − dz² is +0.01, with z along the axis of Vzz. These counts move charge from anions to cations, so they compare only between sites with like neighbours, and to about 0.03 electron. A positive imbalance makes Vzz more positive, but uneven p orbitals, which aren't counted, often outweigh it.", "The isomer shift is against a source in Pt, from the density at the nucleus by a straight line that is fitted to the measured shifts of 12 sites. It misses those by nearly a fifth of their range, so the shift isn't given as a value."]}, "run_times": {"this_property": ["r²SCAN single point with electric field gradients (5 atoms, 4,000 k-points): 59 s on 4 vCPUs (Intel Xeon).", "r²SCAN single point with electric field gradients on a coarser k-mesh as a check (5 atoms, 1,944 k-points): 19 s on 4 vCPUs (Intel Xeon).", "r²SCAN single point (5 atoms, 864 k-points): 23 s on 4 vCPUs (AMD EPYC).", "Together these used 6.7 vCPU-minutes."]}}